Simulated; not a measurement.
{"formula": "RbYGeSe3", "space_group": "P2_1/m", "property": "relaxed structure and formation energy", "method": {"name": "r²SCAN+rVV10", "program": "dft"}, "notes": ["A learned potential took the relaxation's first steps, and DFT finished it. No distortion of lower symmetry was looked for, except any that an order of spins or orbitals brings, so the crystal may be unstable against one.", "The hull is built from a list of measured and predicted phases of these elements, in the same method. Most of those were relaxed by a learned potential and then loosely by DFT, which in a few left the potential's cell as it was.", "In our tests the cohesive energies of 22 transition metals missed by 0.4 eV per atom on average, and a compound carries its elements' errors in proportion.", "A label such as Se1 counts that element's sites, in the structure's order.", "The formation energy is relative to bcc Rb, hcp Y (ferromagnetic in r²SCAN+rVV10, unlike the real metal; the moments lower that metal by about 40 meV per Y atom), diamond Ge and trigonal Se.", "Our list of phases has no other structure of this formula, so none was compared.", "The gap in r²SCAN+rVV10 is typically 20 to 30% too narrow, by our tests."], "values": {"formation_energy_eV_per_atom": -1.427, "energy_above_hull_meV_per_atom": 27, "cohesive_energy_eV_per_atom": 4.32, "band_gap_eV": 1.2, "gap_is_direct": false, "least_direct_gap_eV": 1.25, "density_g_per_cm3": 4.39, "volume_Å3_per_atom": 30.48, "magnetic_order": "none", "dimensions_of_bonding": 3, "is_polar": false, "nearest_neighbours_Å": {"Ge–Se": 2.45, "Y–Se": 2.82, "Rb–Se": 3.42}, "neighbours": {"Rb": "7 Se at 3.42 to 3.68 Å and 1 Ge at 3.50 Å", "Y": "6 Se at 2.82 to 2.89 Å [YSe₆ octahedron, angles 86 to 94°]", "Ge": "3 Se (1 at 2.45 and 2 at 2.64 Å) and 2 Ge at 2.93 Å [GeSe₃, with angles of 99 and 101°]", "Se1": "1 Ge at 2.45 Å, 2 Y at 2.88 Å and 2 Rb at 3.51 Å", "Se2": "3 Y (1 at 2.82 and 2 at 2.83 Å) and 2 Rb at 3.42 Å", "Se3": "2 Ge at 2.64 Å, 1 Y at 2.89 Å and 3 Rb (1 at 3.59 and 2 at 3.68 Å)"}, "shortest_distances_of_other_pairs_Å": {"Y–Ge": 3.73}, "lowest_mixture_of_other_formulas": [{"formula": "RbYGeSe4", "space_group": "P2_12_12_1", "share_of_atoms": 0.583, "formation_energy_eV_per_atom": -1.325, "structure_is_by_analogy": true}, {"formula": "RbYSe2", "space_group": "R-3m", "share_of_atoms": 0.333, "formation_energy_eV_per_atom": -2.043, "structure_is_by_analogy": true}, {"formula": "Ge", "share_of_atoms": 0.083}], "energy_above_that_mixture_meV_per_atom": 27}, "structure": {"cell": {"a": 8.725, "b": 4.021, "c": 11.098, "beta": 110.06}, "sites": [["Rb", "2e", 0.2345, 0.25, 0.2809], ["Y", "2e", 0.6355, 0.25, 0.1567], ["Ge", "2e", 0.1262, 0.25, 0.5572], ["Se", "2e", 0.1126, 0.25, 0.7738], ["Se", "2e", 0.6062, 0.25, 0.8956], ["Se", "2e", 0.6709, 0.25, 0.4251]], "relaxed_in": "r²SCAN+rVV10", "before_relaxation": {"source": "a calculated one from the Alexandria database", "space_group": "P2_1/m", "cell": {"a": 8.924, "b": 4.077, "c": 11.307, "beta": 110.26}, "sites": [["Rb", "2e", 0.2352, 0.25, 0.2779], ["Y", "2e", 0.6365, 0.25, 0.1549], ["Ge", "2e", 0.127, 0.25, 0.561], ["Se", "2e", 0.115, 0.25, 0.7772], ["Se", "2e", 0.6006, 0.25, 0.8948], ["Se", "2e", 0.6739, 0.25, 0.4211]]}}, "notes_on_the_results": {"notes": ["Through its 6 Se, Y shares edges with 4 Y and 2 Ge. Through its 3 Se, Ge shares edges with 2 Y, and corners with 2 Ge (Ge–Se–Ge 99°). That count leaves out Rb.", "No moments survive from a start with parallel spins.", "The band gap is indirect, from a point near k = (0.04, 0.09, −0.05) to Γ. At their nearest, the two edges' k-points lie 0.15 Å⁻¹ apart. The least direct gap lies at Γ. Here k is in the reciprocal axes of the conventional cell."], "on_the_method": {"known_error": "On compounds with a large volume per atom in our tests, it missed measured formation enthalpies by 0.06 eV per atom and volumes by 1.7% on average. Its competing phases and elements may have used any of our builds. Put on one zero, their energies agreed within 0.13 meV per atom in nine of ten, but about one magnetic run in fifty ended in another state."}}, "run_times": {"relaxation_and_ground_state": ["The learned potential PET-MAD, first guess at the structure, which DFT may not use (12 atoms): 9 s on 4 vCPUs (AMD EPYC).", "r²SCAN+rVV10 single point (12 atoms, 30 k-points, spin-polarised): 24 s on 4 vCPUs (AMD EPYC).", "r²SCAN+rVV10 single point (12 atoms, 120 k-points): 8 s on 16 vCPUs (AMD EPYC).", "r²SCAN+rVV10 relaxation (12 atoms, 30 k-points, 6 steps): 10 s on 16 vCPUs (AMD EPYC).", "r²SCAN+rVV10 single point with band energies, 2 runs (12 atoms, 30 k-points): 9 s (bands at 34 k-points) and 10 s (bands at 69 k-points) on 16 vCPUs (AMD EPYC).", "r²SCAN+rVV10 single point with band energies (12 atoms, 30 k-points, bands at 15 k-points): 16 s on 4 vCPUs (AMD EPYC).", "Together these used 13 vCPU-minutes."]}}